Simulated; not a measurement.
{"formula": "C6H7Br2NO", "space_group": "P2_1/c", "property": "orbital make-up of the electronic states", "method": {"name": "r²SCAN+rVV10, with Löwdin's projections of the states", "program": "our DFT code", "known_error": "In our tests on 61 crystals, our DFT code and VASP agreed within 0.05 eV on a centre and 1 point on a share nine times in ten, but another choice of orbitals often changes a share by 10 to 60% of itself, and typically moves a centre by 0.1 eV, or by 0.3 for an early metal's d and 0.7 for a metal's p."}, "notes": ["Our DFT code projects the states on free atoms' orbitals, made orthogonal by Löwdin's method, and our own script averages over energy, so counts and shares are approximate.", "A shell's centre is the mean energy of the middle 80% of its filled states, over all its element's atoms, and its marks are the means around their 10% and 90% points. Its count includes its share of the bonds, so a formally empty shell has one too.", "What a shell has below the lowest energy that is counted, as in the 2s bands of N, O and F, is left out, so its count can be short.", "Energies are from the valence-band top, and states are counted down to −12 eV. A shell may have gaps between its marks, so its centre is a mean and needn't be a level. Weight in a distant band can pull a mark far out, and the centre too.", "The shares of the highest filled and the lowest empty state are means over any states that are degenerate with them. Those within 0.3 eV can differ, since a flatter band nearby can outweigh that state.", "The rest of the states lies in shells that aren't named, such as most elements' outer s, or in no orbital, as between the atoms.", "These states are calculated without spin–orbit coupling, which would split Br 4p.", "The remaining notes are on the crystal's structure and ground state.", "In a crystal of molecules, the gap in r²SCAN+rVV10 was typically 35 to 45% narrower than by G₀W₀ in our tests."], "values": {"filled_shells": {"C 2p": {"electrons_per_atom": 2.6, "centre_eV": -4.55, "lower_mark_eV": -8.3, "upper_mark_eV": -1.6}, "H 1s": {"electrons_per_atom": 0.6, "centre_eV": -5.08, "lower_mark_eV": -8.9, "upper_mark_eV": -2.1}, "O 2p": {"electrons_per_atom": 4.7, "centre_eV": -3.64, "lower_mark_eV": -8.0, "upper_mark_eV": -1.1}, "N 2p": {"electrons_per_atom": 3.5, "centre_eV": -3.31, "lower_mark_eV": -4.9, "upper_mark_eV": -2.2}, "Br 4p": {"electrons_per_atom": 5.0, "centre_eV": -1.77, "lower_mark_eV": -5.3, "upper_mark_eV": -0.4}}, "shares_within_0.3_eV_of_the_valence_band_top_percent": {"Br 4p": 74, "C 2p": 22, "H 1s": 2, "the rest": 2}, "shares_within_0.3_eV_of_the_conduction_band_bottom_percent": {"Br 4p": 41, "C 2p": 19, "N 2p": 2, "H 1s": 2, "the rest": 36}, "shares_of_the_highest_filled_state_percent": {"Br 4p": 71, "C 2p": 25, "H 1s": 2, "N 2p": 1, "the rest": 1}, "shares_of_the_lowest_empty_state_percent": {"Br 4p": 40, "C 2p": 19, "H 1s": 2, "N 2p": 2, "the rest": 37}}, "structure": {"cell": {"a": 14.275, "b": 6.499, "c": 9.327, "beta": 107.98}, "sites": [["C", "4e", 0.071, 0.0857, 0.2746], ["C", "4e", 0.1565, 0.1751, 0.3909], ["C", "4e", 0.2004, 0.6687, 0.0221], ["C", "4e", 0.2334, 0.0072, 0.4438], ["C", "4e", 0.2975, 0.53, 0.8429], ["C", "4e", 0.3396, 0.0732, 0.4911], ["H", "4e", 0.0819, 0.1419, 0.9756], ["H", "4e", 0.1295, 0.7272, 0.9511], ["H", "4e", 0.1844, 0.2022, 0.8341], ["H", "4e", 0.1914, 0.6177, 0.1286], ["H", "4e", 0.253, 0.7052, 0.544], ["H", "4e", 0.284, 0.064, 0.2424], ["H", "4e", 0.3216, 0.6857, 0.8326], ["O", "4e", 0.1303, 0.2506, 0.0146], ["N", "4e", 0.0056, 0.0142, 0.183], ["Br", "4e", 0.3746, 0.1386, 0.9972], ["Br", "4e", 0.4344, 0.5757, 0.1493]], "relaxed_in": "r²SCAN+rVV10", "starting_structure": "a measured one from the Crystallography Open Database"}, "ground_state": {"method": "r²SCAN+rVV10", "program": "our DFT code", "energy_above_hull_meV_per_atom": 399, "magnetic_order": "none"}, "run_times": {"this_property": ["Our DFT code, r²SCAN+rVV10 single point with density of states (68 atoms, 36 k-points, 252-point k-mesh for the density of states): 3.3 min on 16 vCPUs (Intel Xeon)."]}}